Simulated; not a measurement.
{"formula": "Am3Si6N11", "space_group": "P4bm", "property": "Bader charges", "method": {"name": "r²SCAN, with Bader's analysis of the density", "program": "our DFT code", "known_error": "In our tests on over 100 crystals, our DFT code's and VASP's mean charges of an element differed by 0.01 e in the median, and by about 0.3 e at most, in perchlorates, where our DFT code's match a calculation with all the electrons."}, "notes": ["Sites are numbered by element in the order of the structure's list, and are given only where an element's atoms differ by 0.05 e or more.", "A Bader charge is not an oxidation state: in a salt it's usually smaller, and in an alloy it also counts how the atoms share the space.", "Our own script averages the atoms' charges, and gives any maximum of the density on a bond between two like atoms of a non-metal or metalloid to those atoms.", "The values leave out spin–orbit coupling.", "The remaining notes are on the crystal's structure and ground state.", "Nearly all the compounds of Am from which the hull is built are copies of like elements' compounds, so a missing competing phase is likelier than usual.", "A partly filled 5f shell has several states in r²SCAN, and a calculation can end in one that is up to 0.1 eV per atom above the lowest, with another gap and another ranking of the magnetic orders. In our tests against measurement, r²SCAN bound trivalent americium too weakly, by about 0.8 eV for each Am atom, and tetravalent by 0.4. So it can make americium divalent where it really isn't.", "The ground state's moments on americium are the spins alone, without the orbital moments that spin–orbit coupling brings. In trivalent americium, the usual kind, the orbital moment cancels the spin, so americium may really have no moment.", "r²SCAN puts the filled 5f levels of americium too high and the empty ones too low, so the real gap may be much wider than r²SCAN's.", "The ground state's two gaps alone don't show whether spin–orbit coupling has inverted the bands.", "With spin–orbit coupling a gap in r²SCAN is usually too narrow, unless the bands are inverted, so it needn't be nearer the real one than the gap without.", "r²SCAN can choose the wrong magnetic order, or give one to a crystal that really has none."], "values": {"mean_charges_e": {"Am": 1.91, "Si": 3.19, "N": -2.26}, "charges_of_unlike_sites_e": {"N1": -2.29, "N2": -2.36, "N3": -2.25, "N4": -2.21}, "mean_basin_volumes_Å3": {"Am": 18.3, "Si": 3.1, "N": 15.6}}, "structure": {"cell": {"a": 10.038, "c": 4.864}, "sites": [["Am", "2a", 0, 0, 0], ["Am", "4c", 0.1797, 0.6797, 0.0063], ["Si", "4c", 0.3819, 0.8819, 0.06], ["Si", "8d", 0.0787, 0.2091, 0.547], ["N", "2b", 0.5, 0, 0.0864], ["N", "4c", 0.3462, 0.8462, 0.7127], ["N", "8d", 0.0744, 0.2292, 0.1958], ["N", "8d", 0.0796, 0.8213, 0.6638]], "relaxed_in": "r²SCAN", "starting_structure": "a guess, made by putting other elements into another crystal's structure, with its cell estimated from like compounds, by learned potentials and a fit to DFT's volumes"}, "ground_state": {"method": "r²SCAN", "program": "our DFT code", "energy_above_hull_meV_per_atom": 0, "magnetic_order": "ferromagnetic"}, "run_times": {"this_property": ["Our DFT code, r²SCAN single point with Bader charges (40 atoms, 108 k-points, spin-polarised): 2.7 min on 16 vCPUs (Intel Xeon)."]}}